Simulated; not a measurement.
{"step": "RuCl2* → RuCl* + Cl*", "covered_by": "Si*, 14 in the cell, or 14.4 a nm²", "face": "CsCl-type RuSi(110)", "about": "Part of a network of reactions for the thermal atomic layer deposition of RuSi on itself. The slab was cut from the crystal at rev-vdW-DF2's lattice (a = 2.931 Å), and is 6.3 Å thick, with its lowest 50% of atoms held and Ru and Si outermost. In rev-vdW-DF2 it had the lowest surface energy of 8 endings of 5 low-index faces that aren't polar, each in its smallest cell, at chemical potentials midway between those of the film's equilibria with its two neighbouring solids. In rev-vdW-DF2's tests of this slab with Cl, CO and an adatom, a finer k-mesh than the energies' moved an energy of adsorption by up to 0.03 eV (1.5%), a wider cell (where the site was the same) by 0.02 eV (1.1%), and more held layers by 0.04 eV (2.2%), where the percentages are of those energies' mean size. The film is taken to be this form of the crystal, though it may grow in another, or be amorphous.", "method": "Plane-wave PAW DFT in our DFT code. rev-vdW-DF2 made the structures and vibrations, from starts that learned potentials proposed, and r²SCAN+rVV10, optB88-vdW and RPBE are single points on those structures. optB88-vdW is close kin to rev-vdW-DF2, so their agreement shows little. RPBE has no dispersion, so it binds large fragments too weakly, to the slab and to each other. A star marks what is adsorbed. Energies are electronic, with no zero-point energy unless they say so. PET-MAD ran with D3 dispersion. The slab is Ru32Si32, with its lowest 32 atoms held, in a cell of 0.97 nm² by 25 Å, with a dipole correction. Its k-mesh is 2×2 shifted for structures and 3×3 for energies, which are extrapolated from a Gaussian smearing of 0.2 eV. Each energy had a search for lower electronic states. rev-vdW-DF2's also tested for a magnet, and the other methods have spin only where it found one. In a bond or a structure the slab's atoms are marked (s) and the layer's (l), and z is from the slab's highest atom under the layer alone. Atoms count as bonded within 1.22 times the sum of their covalent radii plus 0.1 Å, and hollows of different stacking aren't told apart. Wavenumbers are with the slab held still, so by the reduced mass the stretch of a bond to one of its atoms is too low, by up to about half where that atom is much the lighter. The layer is held still too, so the stretch of a heavy atom's bond to one of its light atoms can be several times too low. The layer serves as the surface. Its atoms stay near their places in the lowest arrangement found in which all touch the slab, and none of the slab's moves by over about 1.8 Å. Each energy is taken against that layer alone. Whatever the equation names is added to the whole layer. Whether such a layer would form, or last at a process's temperature, isn't tested here. Each reactant and product is at its lowest found, in a cell of its own with the whole layer.", "the_layer_alone_in_rev-vdW-DF2": {"copies_by_their_bonds": {"Si to 1 Ru and 1 Si": 10, "Si to 2 Ru and 1 Si": 4}, "contacts_of_bonding_length_between_copies": {"Si–Si": 22}}, "search": "The learned potential PET-MAD began 18 scans and 40 guesses with the bonds half made, and refined the lowest. DFT tried 1 of its lowest paths, and a lower one may exist. Moves between sites are taken to be faster than the step.", "known_errors": ["Against 15 barriers of small molecules on Ru, Rh, Ir and NiAl, derived from measurements (three are those of functionals that match molecular beams, one of them RPBE), the mean absolute error was 0.41 eV (46% of the mean size) in rev-vdW-DF2, 0.50 (55%) in r²SCAN+rVV10, 0.35 (39%) in optB88-vdW and 0.16 (18%) in RPBE. On average rev-vdW-DF2 put the 7 from the gas 0.56 eV (77%) too low, the 5 splittings on the surface 0.29 eV (31%) too low and the 3 recombinations 0.28 eV (22%) too high. In rev-vdW-DF2, 29 differences between them of over 0.2 eV (0.87 on average) were 58% off, and 86% had the right sign. So rev-vdW-DF2 missed our pass mark (0.2 eV and 25%, with differences under 50% off and 85% right in sign). RPBE met it. Trends between faces are barely tested. No measured case had a halogen, a precursor or a large ligand, or was on Mo or a silicide.", "In all 26 whole reactions that were checked against tabulated enthalpies (of metal halides, carbonyls and RuO₄), all four methods put the way from the gaseous precursor to the film too far uphill, by a mean 1.6 to 1.9 eV a molecule (47% to 57% of the mean size). Their spread doesn't show this error, and how it's shared among the steps is unknown.", "That check is of clean faces. Among spectators only two values were checked, water's binding among O on Ru and CO's barrier to burning among O on Rh (with 0.44 of a layer, against the measured 0.5), and the mean absolute error was 0.18 eV (20% of the mean size) in rev-vdW-DF2, 0.33 (37%) in r²SCAN+rVV10, 0.18 (21%) in optB88-vdW and 0.27 (30%) in RPBE. These are too few for a pass.", "A lower arrangement may exist. A fragment that is no step's reactant has seldom had such a start.", "Of 161 random states and tops on covered faces, a search twice as long from another seed found one lower by over 0.1 eV for 29 (18%), by 1.12 eV at most, and only a higher one for 25. It found one for 1 of the 2 that had none.", "In 14 random cases with no spin in the narrower cells, VASP's r²SCAN+rVV10 gave the saddles' heights over their two ends within 0.008 eV of this program's on average (1.0% of their mean size), and 0.04 eV at worst."], "outcome": "The top is a saddle that was converged on DFT's forces, with a negative curvature along its mode. DFT relaxations from its two sides gave the structures before and after it. Those could stop at 0.05 eV/Å, so either may be a shelf and no true minimum.", "top_above_the_reactants_eV": {"covered": {"r²SCAN+rVV10": 0.59, "optB88-vdW": 0.45, "RPBE": 0.56}, "clean": {"r²SCAN+rVV10": 0.88, "optB88-vdW": 0.89, "RPBE": 0.87}}, "top_above_the_products_eV": {"covered": {"r²SCAN+rVV10": 1.29, "optB88-vdW": 0.98, "RPBE": 1.02}, "clean": {"r²SCAN+rVV10": 0.23, "optB88-vdW": 0.35, "RPBE": 0.49}}, "reaction_energy_eV": {"covered": {"rev-vdW-DF2": -0.64, "r²SCAN+rVV10": -0.7, "optB88-vdW": -0.52, "RPBE": -0.46, "range": "0.24 eV, 41% of their mean size (0.18 eV without RPBE)", "signs": "agree"}, "clean": {"rev-vdW-DF2": 0.56, "r²SCAN+rVV10": 0.65, "optB88-vdW": 0.55, "RPBE": 0.38}}, "rise_of_the_top_from_the_clean_face_eV": {"r²SCAN+rVV10": -1.06, "optB88-vdW": -1.41, "RPBE": -1.54, "signs": "agree"}, "rates": {"about": "By transition-state theory, at kT/h over the highest in free energy of the top and the two sides, with no tunnelling, diffusion or count of equivalent paths. Where two fragments meet, a constant is per site, and is to be multiplied by both coverages. The adsorbate's atoms vibrate harmonically on a rigid slab, with imaginary modes and those under 50 cm⁻¹ raised to that, which understates the entropy of what is loosely bound. They leave out the layer's own vibrations and the entropy of its arrangements.", "°C": [200, 300, 400], "forward": {"rev-vdW-DF2_zero_point_change_to_the_top_eV": -0.01, "rev-vdW-DF2_prefactor_over_the_top_at_300_°C_per_s": "3.0e+12", "log10_rate_constant_per_s": {"rev-vdW-DF2": [7.5, 8.4, 9.0], "r²SCAN+rVV10": [6.3, 7.4, 8.1], "optB88-vdW": [7.7, 8.6, 9.2], "RPBE": [6.6, 7.6, 8.4], "range": [1.4, 1.2, 1.1], "range_without_RPBE": [1.4, 1.2, 1.1]}}, "backward": {"rev-vdW-DF2_zero_point_change_to_the_top_eV": -0.01, "rev-vdW-DF2_prefactor_over_the_top_at_300_°C_per_s": "5.3e+12", "log10_rate_constant_per_s": {"rev-vdW-DF2": [1.0, 3.1, 4.5], "r²SCAN+rVV10": [-0.9, 1.5, 3.2], "optB88-vdW": [2.4, 4.2, 5.5], "RPBE": [1.9, 3.8, 5.1], "range": [3.3, 2.7, 2.3], "range_without_RPBE": [3.3, 2.7, 2.3]}}}, "in_rev-vdW-DF2": {"apart": {"RuCl2*": "Ru to 4 Si; Cl to 1 Si", "RuCl*": "Ru to 2 Ru and 6 Si; Cl to 1 Si", "Cl*": "Cl to 1 Si"}, "along_the_path": {"before": {"eV_against_the_top_on_the_structures_mesh": -0.46, "parting_Ru1–Cl3_Å": 2.75, "bonded": "Ru to 4 Si; Cl to 1 Si"}, "top": {"eV_against_the_top_on_the_structures_mesh": 0.0, "parting_Ru1–Cl3_Å": 2.61, "bonded": "Ru to 4 Si; Cl to 1 Si"}, "after": {"eV_against_the_top_on_the_structures_mesh": -0.56, "parting_Ru1–Cl3_Å": 4.65, "bonded": "Ru to 4 Si; Cl to 1 Si"}}, "at_the_top": {"bonds_to_the_slab_Å": {"Ru1–Si(l)": [2.31, 2.34, 2.36, 2.37], "Cl3–Si(l)": [2.61]}, "own_bonds_Å": {"Ru1–Cl2": 2.32, "Ru1–Cl3": 2.61}, "bader_charge_e": -1.45, "bader_charges_e": {"Ru1": -0.41, "Cl2": -0.5, "Cl3": -0.54}, "work_function_eV": {"the_layer_alone": 4.31, "with_it": 5.68}, "wavenumbers_cm-1": "13 38 69 82 158 177 197 224 347", "structure_Å": "Ru1 0.00 0.00 3.56; Cl2 -0.87 -0.94 5.49; Cl3 1.61 1.62 4.82; Si(l) -1.93 -0.42 2.30; Si(l) 0.08 -2.05 2.37; Si(l) -0.54 1.51 1.90; Si(l) 1.89 0.37 2.20; Si(l) 2.97 2.35 2.72"}}, "doubts": ["Some of these results are doubtful; see the notes after them."], "notes_on_the_results": {"doubts": ["RuCl2* moves an atom of the slab or the layer by 0.78 Å, so it doesn't simply lie on the face as that was cut.", "In rev-vdW-DF2 1 of 5 starts of RuCl2* didn't stay as they were. The lowest of those moved an atom of the surface by 1.8 Å, 0.19 eV above the given state.", "In rev-vdW-DF2 1 of 5 starts of RuCl* didn't stay as they were. The lowest of those became Ru* + Cl*, 0.24 eV below the given state, which may be short-lived.", "Cl* moves an atom of the slab or the layer by 0.82 Å, so it doesn't simply lie on the face as that was cut.", "On a rigid slab the saddle has no imaginary mode, so its lowest one is left out of the rates."]}, "run_times": ["a search for a fragment's layers with the learned potential PET-MAD (84 atoms): 1,604 s on 16 vCPUs (AMD EPYC).", "anneals by molecular dynamics, and relaxations with a learned potential, and not DFT (78 atoms): 102 s on one shared H100.", "relaxations with a learned potential, and not DFT (78 atoms): 2 s on one shared H100.", "rev-vdW-DF2 relaxation of a slab in our DFT code, 5 runs (78 atoms): 53 to 91 s each on 16 vCPUs (AMD EPYC, Intel Xeon).", "rev-vdW-DF2 single point on a slab in our DFT code, with a search for lower electronic states, 4 runs (78 to 81 atoms): 32 to 235 s each on 16 vCPUs (AMD EPYC, Intel Xeon).", "a search for a fragment's poses with the learned potential PET-MAD (81 atoms): 719 s on 16 vCPUs (Intel Xeon).", "a search for a step's saddles with the learned potential PET-MAD (81 atoms): 978 s on 16 vCPUs (Intel Xeon).", "rev-vdW-DF2 search for a saddle and its ends in our DFT code, with the learned potential PET-MAD choosing the steps, 2 runs (81 atoms): 1,250 to 3,821 s each on 16 vCPUs (Intel Xeon).", "r²SCAN+rVV10 single point on a slab in our DFT code, with a search for lower electronic states, 2 runs (78 to 81 atoms): 114 to 208 s each on 16 vCPUs (AMD EPYC, Intel Xeon).", "optB88-vdW single point on a slab in our DFT code, with a search for lower electronic states, 2 runs (78 to 81 atoms): 37 to 68 s each on 16 vCPUs (AMD EPYC, Intel Xeon).", "RPBE single point on a slab in our DFT code, with a search for lower electronic states, 2 runs (78 to 81 atoms): 26 to 27 s each on 16 vCPUs (AMD EPYC).", "rev-vdW-DF2 relaxation of a held top in our DFT code, with the learned potential PET-MAD choosing the steps (81 atoms): 444 s on 16 vCPUs (Intel Xeon).", "rev-vdW-DF2 force constants of an adsorbate by finite differences in our DFT code (81 atoms): 162 s on 16 vCPUs (AMD EPYC)."]}